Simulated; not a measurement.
{"formula": "GdSbBr6", "space_group": "C2", "property": "band gap", "method": {"name": "HSE06, without phonons or spin–orbit coupling, but for the values that name the coupling", "program": "dft", "known_error": "In our tests on 31 oxides and halides of Zn, Cd, Ga, In, Ge, Sn or Sb, HSE06's gap was nearly always narrower than the measured one, by 0.55 eV on average."}, "notes": ["The least direct gap is taken within one spin.", "HSE06's band edges were sought on its k-mesh, at points where the ground state's bands lie at or near their edges, and where its own levels pointed to a narrower gap. So a place that symmetry doesn't fix is usually taken from those bands, and is only rough.", "That is with the moments along c, and is only an estimate, since a magnet's band edges may be other states in the two methods.", "Coordinates of k are in the reciprocal axes of the conventional cell.", "The remaining notes are on the crystal's structure and ground state.", "r²SCAN+rVV10 can choose the wrong magnetic order, or give one to a crystal that really has none."], "caution": "The crystal's structure or ground state is in some doubt; see the notes after the results.", "values": {"band_gap_eV": 3.74, "gap_type": "indirect", "valence_top_at": "near k = (0.24, 0, 0.26)", "conduction_bottom_at": "zone-boundary point k = (0.5, 0.5, −0.5)", "least_direct_gap_eV": 3.83, "least_direct_gap_at": "near k = (0.24, 0, 0.26)", "band_gap_with_spin_orbit_eV": 3.53}, "structure": {"cell": {"a": 7.097, "b": 12.269, "c": 6.752, "beta": 110.35}, "sites": [["Gd", "2a", 0, 0, 0], ["Sb", "2a", 0, 0.3328, 0], ["Br", "4c", 0.2366, 0.1672, 0.2562], ["Br", "4c", 0.2444, 0.3376, 0.7501], ["Br", "4c", 0.2471, 0.9944, 0.7495]], "relaxed_in": "r²SCAN+rVV10", "starting_structure": "a calculated one from the Open Quantum Materials Database"}, "ground_state": {"method": "r²SCAN+rVV10", "program": "dft", "energy_above_hull_meV_per_atom": 23, "band_gap_eV": 2.71, "band_gap_with_spin_orbit_eV": 2.51, "magnetic_order": "ferromagnetic", "kind_of_order_is_decided_in_this_method": false}, "notes_on_the_results": {"notes": ["Both edges belong to the majority spin.", "The gap with spin–orbit coupling is HSE06's, less the 0.21 eV that the coupling takes from the gap in r²SCAN+rVV10 on this structure.", "The remaining notes are on the crystal's structure and ground state.", "The magnetic order is undecided, since the lowest states are too close to rank with confidence."]}, "run_times": {"this_property": ["HSE06 single point with band energies (8 atoms, 3×3×3 k-mesh, bands at 8 k-points, spin-polarised): 21 s on 16 vCPUs (AMD EPYC)."]}}